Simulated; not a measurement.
{"formula": "Hf7ZrO16", "space_group": "P-1", "property": "point defect", "of": {"defect": "Hf on Zr's site"}, "method": {"name": "r²SCAN supercell at one k-point, searched from several starting structures in PBEsol, relaxed in VASP, given its energies by single points in our DFT code, corrected for its size, and set against HSE06's band edges", "program": "VASP 6.6.1 for the supercells' structures, with our DFT code for their energies, our DFT code for the band edges and the permittivity, and pydefect 0.10.1 for the correction", "known_error": "This sort of defect wasn't checked systematically, but donors' levels deeper than 0.1 eV were 0.4 eV from measured ones on average, and anion vacancies' 0.6 eV; formation energies were 0.5 eV off for Schottky and Frenkel pairs, nearly all in halides, and a like calculation of neutral oxygen vacancies was 0.8 eV off. All those tests but the oxygen vacancies' had VASP's energies for the supercells, and not our DFT code's. The cells weren't relaxed again in our DFT code, which would usually change the energies only slightly."}, "notes": ["Charges from +2 to −2 were calculated, in a supercell of 96 atoms whose images lie 10.2 Å apart. There, at one mean-value k-point, away from Γ, VASP relaxed 17 defect structures with PBEsol, and then, with r²SCAN, the best at each charge that the defect held. A relaxation stops, often at its first step in the second functional, once it is predicted to gain under 4 meV more in the first or 8 meV in the second, and that gain is counted. One that runs out of steps may have up to 50 meV left. The size correction (after Kumagai and Oba) uses a static permittivity of 15 to 20 by axis.", "Where Hf has a partly filled d or f shell, its levels are less sure, since r²SCAN misplaces such a shell.", "An electron that might trap itself beside it wasn't sought. This Hf has no valence electron left to give once the defect's charge is 0, so at +2 the further holes are on the host's atoms. Only the nearest neighbours are listed, so longer bonds may be left out. HSE06 often makes so wide a gap too narrow, by a few tenths of an eV or, in the widest, by over 2 eV, so levels may lie further from one edge or both than is given, and one just inside the true gap may be missed. The edges' error also passes into the formation energies of charged states, and of those with a shallow or localised carrier.", "The remaining notes are on the crystal's structure and ground state.", "The gap in r²SCAN is typically 20 to 30% too narrow, by our tests."], "caution": "Some of these results are doubtful; see the notes after them.", "structure": {"cell": {"a": 8.501, "b": 8.502, "c": 9.49, "alpha": 110.88, "beta": 108.04, "gamma": 104.81}, "sites": [["Hf", "2i", 0.1248, 0.1172, 0.284], ["Hf", "2i", 0.1249, 0.6171, 0.784], ["Hf", "2i", 0.1667, 0.4087, 0.0337], ["Hf", "2i", 0.166, 0.9085, 0.5341], ["Hf", "2i", 0.3331, 0.091, 0.9659], ["Hf", "2i", 0.3327, 0.59, 0.4655], ["Hf", "2i", 0.375, 0.3833, 0.7161], ["Zr", "2i", 0.3758, 0.8832, 0.2169], ["O", "2i", 0.0886, 0.1317, 0.887], ["O", "2i", 0.0887, 0.6315, 0.387], ["O", "2i", 0.1094, 0.6458, 0.0139], ["O", "2i", 0.1103, 0.1475, 0.5154], ["O", "2i", 0.1317, 0.345, 0.2349], ["O", "2i", 0.1318, 0.8452, 0.7348], ["O", "2i", 0.2442, 0.9525, 0.3635], ["O", "2i", 0.2447, 0.4518, 0.8629], ["O", "2i", 0.2551, 0.0494, 0.1371], ["O", "2i", 0.2552, 0.5479, 0.637], ["O", "2i", 0.3667, 0.1546, 0.7648], ["O", "2i", 0.3678, 0.6529, 0.2649], ["O", "2i", 0.3896, 0.3528, 0.4847], ["O", "2i", 0.3895, 0.8528, 0.9837], ["O", "2i", 0.4098, 0.8668, 0.612], ["O", "2i", 0.4113, 0.368, 0.1122]], "relaxed_in": "r²SCAN", "starting_structure": "an ordered model of a disordered alloy, made by putting other elements into a structure from the Materials Project or the Crystallography Open Database and relaxing it with the learned potential PET-OMat"}, "values": {"host_band_gap_eV": 5.58, "stable_charges": [0], "further_charges_may_be_stable": true, "transition_levels": [], "formation_energy_with_fermi_level_at_valence_band_top_eV": {"0": -0.01}, "formation_energy_with_fermi_level_in_mid_gap_eV": -0.01, "growth_for_these_energies": {"favours_the_defect": "most", "chemical_potentials_from_elements_at_0_K_eV": {"Hf": -0.57, "Zr": -0.4}, "in_equilibrium_with": ["solid HfO₂ from the Materials Project", "solid ZrO₂ from the Materials Project"]}}, "ground_state": {"method": "r²SCAN", "program": "our DFT code", "energy_above_hull_meV_per_atom": 0, "magnetic_order": "none"}, "notes_on_the_results": {"notes": ["Aligned by the mean electrostatic potential, HSE06's valence-band top lies 0.69 eV below r²SCAN's, and its conduction-band bottom 0.43 eV above r²SCAN's, whose gap is 4.46 eV with the supercell's settings. These values leave out spin–orbit coupling, which hardly changes the ground state's gap. Unless it is said below, a deep level stays put while those edges move, so its depth changes by that edge's shift.", "The formation energies and levels are from single points in our DFT code with r²SCAN, at the same k-point, on the structures that VASP relaxed: the perfect cell's and the defect's at charges of +2 and 0, and also as the trapped hole distorts it. The elements' energies are our DFT code's too, as the chemical potentials are. The structures, the spins, the orbitals that decide which states count and the relaxation that follows a capture are VASP's. So are r²SCAN's own gap and band edges above, and the energy by which the perfect crystal traps a carrier, which therefore compares only roughly with the energies here.", "At a charge of 0, it has 7 O at 2.04 to 2.25 Å, where Zr had 7 O at 2.05 to 2.26 Å. At a charge of +2, it has 7 O at 2.04 to 2.29 Å, where Zr had 7 O at 2.05 to 2.26 Å, and one O atom has moved 0.9 Å off its site, and two O have formed a bond of 1.52 Å. At a charge of +1 the defect has the localised hole. 59% of its orbital is on one O, with 15% in all on two more O nearby. The first O's 3 bonds to Hf, of 2.04 to 2.13 Å, lengthen by between 0.08 and 0.11 Å.", "The following capture's numbers are only for information, and aren't settled, since the energy of one of its two charges isn't. At a charge of +1 the defect can capture an electron from the conduction-band bottom, which frees 5.19 eV. The atoms then move, by 2.5 amu^½ Å in mass-weighted distance, and give 0.90 eV to phonons, so the emission peaks at 4.29 eV. Of that relaxation, 0.28 eV is the correction for the cell's size, mostly for the ions' polarisation beyond it. The motion and its forces are only those within the cell. By the forces that set off that motion, the phonons' mean energy is 50 meV, and so the Huang–Rhys factor is 18. That makes the band 0.50 eV wide at half its height in the cold, and 0.58 eV at 300 K. The two states' parabolas cross 5.1 eV up, which is the classical barrier to capture without light. Any error in HSE06's gap passes into these energies.", "A hole traps itself beside it by 0.39 eV, and in the perfect crystal by 0.40 eV, both by VASP, so the defect hardly binds it, and the energy and levels at a charge of +1 aren't counted. Whether a charge more positive than 0 is stable isn't known, since that turns on an energy that this method can't give.", "These numbers aren't settled, and are only for information. With the Fermi level at the valence-band top, the formation energy came out at −0.78 eV at a charge of +2 and −0.41 eV at +1. A localised carrier's energy is from an orbital of the distorted cell without it, and moves with its band edge from r²SCAN to HSE06. Counted from the valence-band top, the runs put the level (+2/+1) at 0.37 eV and the level (+1/0) at 0.40 eV.", "O₂ is taken as no richer than at 1000 K and 1 bar, and all else is at 0 K. When neutral it costs about nothing, so it mixes freely with the host."]}, "run_times": {"this_property": ["Our DFT code, r²SCAN single point, 5 runs: from 41 s to 2.5 min (both of those: 96 atoms, 1 k-point) on 4 vCPUs (Intel Xeon), summing to 7.4 min.", "Our DFT code, HSE06 single point with band energies (48 atoms, 12 k-points, bands at 3 k-points): 4.9 min on 32 vCPUs (AMD EPYC).", "Our DFT code, r²SCAN single point with band energies, 2 runs (48 atoms, 36 k-points): 65 s (bands at 4 k-points) and 2.2 min (bands at 12 k-points) on 4 vCPUs (Intel Xeon).", "Our DFT code, r²SCAN DFPT Γ-point phonons, permittivity and Born charges with their ground state (48 atoms, 3×3×3 k-mesh, further k-points of its own for the field's response): 13 s on one H100 GPU.", "pydefect, finite-size charge corrections, 22 runs: 2 to 5 s each on 4 vCPUs, summing to 59 s.", "Its runs, timed or not, include those on the perfect crystal, and any on an element, but not those behind its hull of competing phases."]}}